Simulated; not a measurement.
{"formula": "PrC6N9", "space_group": "Cmcm", "property": "refractive index and optical absorption", "method": {"name": "r²SCAN by independent particles, moved to HSE06's gap, without excitons, local fields, phonons or spin–orbit coupling", "program": "our DFT code", "known_error": "We have no test with 4f electrons held in the core, and in our tests on 54 other crystals with direct gaps over 1.2 eV, it missed the refractive index measured below the gap by 3% on average."}, "notes": ["Local fields, which are strong in a molecule or a molecular ion, would lower the index most along its bonds, and can halve the birefringence. The 4f electrons of Pr are held in the core, so every transition from or to them is missing, and the real crystal can absorb light below these onsets.", "The remaining notes are on the crystal's structure and ground state.", "Pr is calculated as trivalent, with its 4f electrons held in the core, so their moment and levels are left out. Its PAW file is pslibrary's, regenerated with an added f projector that was set by agreement with VASP.", "The gap in r²SCAN is usually too narrow, but the 4f levels that are left out, above all Pr's and Tb's, can really lie inside a wide gap, and make the real one narrower still."], "values": {"refractive_index_at_long_wavelengths": 1.79, "electronic_permittivity": 3.21, "refractive_index_at_589_nm": 1.83, "refractive_index_at_589_nm_by_polarisation": {"along a": 2.21, "along b": 1.58, "along c": 1.62}, "birefringence_at_long_wavelengths": 0.576, "birefringence_at_589_nm": 0.624, "abbe_number": 30, "onset_of_direct_absorption_at_1_per_μm_eV": 5.23, "onset_above_band_gap_eV": 0.37, "onset_of_direct_absorption_at_10_per_μm_eV": 5.52, "direct_absorption_at_589_nm_per_μm": 0, "efficiency_of_an_ideal_solar_cell_0.5_μm_thick_by_direct_absorption_percent": 0.0}, "structure": {"cell": {"a": 7.902, "b": 11.626, "c": 10.304}, "sites": [["Pr", "4c", 0, 0.2138, 0.25], ["C", "8g", 0.1417, 0.9146, 0.25], ["C", "16h", 0.1427, 0.3554, 0.5493], ["N", "4c", 0, 0.9714, 0.25], ["N", "8f", 0, 0.3416, 0.0113], ["N", "8g", 0.2271, 0.3691, 0.25], ["N", "16h", 0.2234, 0.1357, 0.0956]], "relaxed_in": "r²SCAN", "starting_structure": "a calculated one from the Materials Project"}, "ground_state": {"method": "r²SCAN", "program": "our DFT code", "energy_above_hull_meV_per_atom": 277, "magnetic_order_without_4f_moments": "none"}, "notes_on_the_results": {"notes": ["Every transition is moved up by 0.85 eV, which makes the least direct gap 4.87 eV, as in HSE06. That is also its band gap.", "The transition across r²SCAN's least direct gap, at Γ, is forbidden or nearly so: its Kane energy 2|p|²/m is under 0.01 eV. The first transition at that point whose mean Kane energy is 1 eV or more lies 1.38 eV higher.", "Direct absorption that is under 1 per μm, but can still matter in a thick piece, begins at the least direct gap of 4.87 eV.", "Some polarisation reaches 1 per μm at 5.16 eV, and at 5.28 eV all of them do, a spread of 0.12 eV. By axis, it is first reached at 5.17 eV along a, 5.28 eV along b and 5.16 eV along c.", "Up to 12 eV, the mean ε₂, smoothed by 0.1 eV, has peaks of 4.3 at 6.3 eV, 4.6 at 7.4 eV and 3.9 at 8.4 eV.", "The onsets share the error of HSE06's gap. In our tests on crystals other than halides to which it gave 4 to 6 eV, HSE06 missed 14 measured band gaps by 0.4 eV on average, nearly always too narrow, and 28 edges of absorption by as much, either way."]}, "run_times": {"this_property": ["Our DFT code, HSE06 single point with band energies (32 atoms, 16 k-points, bands at 4 k-points): 3.4 min on 16 vCPUs (Intel Xeon).", "Our DFT code, r²SCAN single point with independent-particle optics (32 atoms, 48 k-points, 190 bands, k·p interpolation between the k-points): 3.5 min on 4 vCPUs (Intel Xeon).", "Our DFT code, r²SCAN single point with independent-particle optics (32 atoms, 48 k-points, 1 k-point for the optics, 67 empty bands): 63 s on 4 vCPUs (Intel Xeon).", "Together these used 73 vCPU-minutes."]}}